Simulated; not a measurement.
{"series": "on several surfaces: HfCp₂Me₂ binds at X–H and loses Me as CH₄", "what_changes": "the surface", "about": "These values are gathered from the members' own records, and the series may have further members that aren't given here. A pair of members is compared in the methods that have both. The methods disagree on it if two put it in opposite orders, each by more than any stated margin, and it's otherwise too close to tell if one is within that margin. Signs are counted likewise. A percentage is null where the mean size is within the margin. Agreement between methods doesn't show that they're right.", "quantities": [{"quantity": "the barrier from the lowest earlier minimum on the surface to the saddle, in eV", "methods_and_checks": ["Plane-wave PAW DFT on slabs in the DFT code, with no zero-point terms. A learned potential proposed the structures, r²SCAN+rVV10 converged them, and any other method is a single point on those. This sort of step missed our check against measurements. Against 4 measured apparent activation energies, of silanes with silica's OH and of water with Al–CH₃, with zero-point terms added, r²SCAN+rVV10 was off by 0.27 eV on average (31% of their mean size), and too low in 2. On the same structures the error was 0.26 eV (30%) in HSE06-D3(BJ), 0.28 eV (33%) in rev-vdW-DF2, 0.48 eV (56%) in RPBE. Of 5 differences over 0.3 eV between those cases, r²SCAN+rVV10 had the right sign in 3, and was off by 0.45 eV (55%) on average. One reference was measured in supercritical CO₂, and one is our slope through two measured rates. No barrier of a metal precursor, or on a nitride, was checked. As a rough test of energies, one molecule's ligand exchanges in r²SCAN+rVV10 released this share of a whole cycle's measured heat, which includes the film's condensation: 72% for Al₂O₃. RPBE has no dispersion term, so can put a state that dispersion binds, as it does a large adsorbed molecule, far too high. The methods' agreement is therefore also counted without it."], "members": [{"member": "hydroxylated monoclinic HfO₂(-111), with 2.3 terminal OH and 2.3 bridging OH per nm²", "r²SCAN+rVV10": 0.42, "HSE06-D3(BJ)": 0.4, "rev-vdW-DF2": 0.36, "RPBE": 0.61, "ωB97M-V": 0.53}, {"member": "α-cristobalite SiO₂(101) with 4.9 single silanols per nm²", "r²SCAN+rVV10": 0.47, "HSE06-D3(BJ)": 0.51, "rev-vdW-DF2": 0.45, "RPBE": 0.76, "ωB97M-V": 0.58}], "agreement": {"margin": 0.03, "all methods but RPBE": {"on_each_member's_sign": {"agree": 2, "disagree": 0}, "on_each_pair's_order": {"agree": 1, "disagree": 0}}, "all methods": {"on_each_member's_sign": {"agree": 2, "disagree": 0}, "on_each_pair's_order": {"agree": 1, "disagree": 0}}, "HSE06-D3(BJ) against r²SCAN+rVV10": {"on_each_member's_sign": {"agree": 2, "disagree": 0}, "on_each_pair's_order": {"agree": 1, "disagree": 0}, "mean_difference": 0.01, "mean_absolute_difference_as_percent_of_the_mean_size": 6.7, "mean_absolute_difference_in_changes_between_members_as_percent_of_their_mean_size": 120.0}, "rev-vdW-DF2 against r²SCAN+rVV10": {"on_each_member's_sign": {"agree": 2, "disagree": 0}, "on_each_pair's_order": {"agree": 1, "disagree": 0}, "mean_difference": -0.04, "mean_absolute_difference_as_percent_of_the_mean_size": 9.0, "mean_absolute_difference_in_changes_between_members_as_percent_of_their_mean_size": 80.0}, "ωB97M-V against r²SCAN+rVV10": {"on_each_member's_sign": {"agree": 2, "disagree": 0}, "on_each_pair's_order": {"agree": 1, "disagree": 0}, "mean_difference": 0.11, "mean_absolute_difference_as_percent_of_the_mean_size": 24.7, "mean_absolute_difference_in_changes_between_members_as_percent_of_their_mean_size": 0.0}, "RPBE against r²SCAN+rVV10": {"on_each_member's_sign": {"agree": 2, "disagree": 0}, "on_each_pair's_order": {"agree": 1, "disagree": 0}, "mean_difference": 0.24, "mean_absolute_difference_as_percent_of_the_mean_size": 53.9, "mean_absolute_difference_in_changes_between_members_as_percent_of_their_mean_size": 200.0}}}, {"quantity": "the largest rise on the whole way from the reactants to the products, any desorption included, in eV", "methods_and_checks": ["Plane-wave PAW DFT on slabs in the DFT code, with no zero-point terms. A learned potential proposed the structures, r²SCAN+rVV10 converged them, and any other method is a single point on those. This sort of step missed our check against measurements. Against 4 measured apparent activation energies, of silanes with silica's OH and of water with Al–CH₃, with zero-point terms added, r²SCAN+rVV10 was off by 0.27 eV on average (31% of their mean size), and too low in 2. On the same structures the error was 0.26 eV (30%) in HSE06-D3(BJ), 0.28 eV (33%) in rev-vdW-DF2, 0.48 eV (56%) in RPBE. Of 5 differences over 0.3 eV between those cases, r²SCAN+rVV10 had the right sign in 3, and was off by 0.45 eV (55%) on average. One reference was measured in supercritical CO₂, and one is our slope through two measured rates. No barrier of a metal precursor, or on a nitride, was checked. As a rough test of energies, one molecule's ligand exchanges in r²SCAN+rVV10 released this share of a whole cycle's measured heat, which includes the film's condensation: 72% for Al₂O₃. RPBE has no dispersion term, so can put a state that dispersion binds, as it does a large adsorbed molecule, far too high. The methods' agreement is therefore also counted without it."], "members": [{"member": "hydroxylated monoclinic HfO₂(-111), with 2.3 terminal OH and 2.3 bridging OH per nm²", "r²SCAN+rVV10": 0.42, "HSE06-D3(BJ)": 0.4, "rev-vdW-DF2": 0.36, "RPBE": 1.12, "ωB97M-V": 0.53}, {"member": "α-cristobalite SiO₂(101) with 4.9 single silanols per nm²", "r²SCAN+rVV10": 0.47, "HSE06-D3(BJ)": 0.51, "rev-vdW-DF2": 0.45, "RPBE": 0.95, "ωB97M-V": 0.58}], "agreement": {"margin": 0.03, "all methods but RPBE": {"on_each_member's_sign": {"agree": 2, "disagree": 0}, "on_each_pair's_order": {"agree": 1, "disagree": 0}}, "all methods": {"on_each_member's_sign": {"agree": 2, "disagree": 0}, "on_each_pair's_order": {"agree": 0, "disagree": 1}}, "HSE06-D3(BJ) against r²SCAN+rVV10": {"on_each_member's_sign": {"agree": 2, "disagree": 0}, "on_each_pair's_order": {"agree": 1, "disagree": 0}, "mean_difference": 0.01, "mean_absolute_difference_as_percent_of_the_mean_size": 6.7, "mean_absolute_difference_in_changes_between_members_as_percent_of_their_mean_size": 120.0}, "rev-vdW-DF2 against r²SCAN+rVV10": {"on_each_member's_sign": {"agree": 2, "disagree": 0}, "on_each_pair's_order": {"agree": 1, "disagree": 0}, "mean_difference": -0.04, "mean_absolute_difference_as_percent_of_the_mean_size": 9.0, "mean_absolute_difference_in_changes_between_members_as_percent_of_their_mean_size": 80.0}, "ωB97M-V against r²SCAN+rVV10": {"on_each_member's_sign": {"agree": 2, "disagree": 0}, "on_each_pair's_order": {"agree": 1, "disagree": 0}, "mean_difference": 0.11, "mean_absolute_difference_as_percent_of_the_mean_size": 24.7, "mean_absolute_difference_in_changes_between_members_as_percent_of_their_mean_size": 0.0}, "RPBE against r²SCAN+rVV10": {"on_each_member's_sign": {"agree": 2, "disagree": 0}, "on_each_pair's_order": {"agree": 0, "disagree": 1}, "mean_difference": 0.59, "mean_absolute_difference_as_percent_of_the_mean_size": 132.6, "mean_absolute_difference_in_changes_between_members_as_percent_of_their_mean_size": 440.0}}}, {"quantity": "the saddle's energy from the gas, in eV", "methods_and_checks": ["Plane-wave PAW DFT on slabs in the DFT code, with no zero-point terms. A learned potential proposed the structures, r²SCAN+rVV10 converged them, and any other method is a single point on those. This sort of step missed our check against measurements. Against 4 measured apparent activation energies, of silanes with silica's OH and of water with Al–CH₃, with zero-point terms added, r²SCAN+rVV10 was off by 0.27 eV on average (31% of their mean size), and too low in 2. On the same structures the error was 0.26 eV (30%) in HSE06-D3(BJ), 0.28 eV (33%) in rev-vdW-DF2, 0.48 eV (56%) in RPBE. Of 5 differences over 0.3 eV between those cases, r²SCAN+rVV10 had the right sign in 3, and was off by 0.45 eV (55%) on average. One reference was measured in supercritical CO₂, and one is our slope through two measured rates. No barrier of a metal precursor, or on a nitride, was checked. As a rough test of energies, one molecule's ligand exchanges in r²SCAN+rVV10 released this share of a whole cycle's measured heat, which includes the film's condensation: 72% for Al₂O₃. RPBE has no dispersion term, so can put a state that dispersion binds, as it does a large adsorbed molecule, far too high. The methods' agreement is therefore also counted without it."], "members": [{"member": "hydroxylated monoclinic HfO₂(-111), with 2.3 terminal OH and 2.3 bridging OH per nm²", "r²SCAN+rVV10": -0.8, "HSE06-D3(BJ)": -0.98, "rev-vdW-DF2": -0.55, "RPBE": 1.12, "ωB97M-V": -0.77}, {"member": "α-cristobalite SiO₂(101) with 4.9 single silanols per nm²", "r²SCAN+rVV10": -0.4, "HSE06-D3(BJ)": -0.43, "rev-vdW-DF2": -0.28, "RPBE": 0.95, "ωB97M-V": -0.34}], "agreement": {"margin": 0.03, "all methods but RPBE": {"on_each_member's_sign": {"agree": 2, "disagree": 0}, "on_each_pair's_order": {"agree": 1, "disagree": 0}}, "all methods": {"on_each_member's_sign": {"agree": 0, "disagree": 2}, "on_each_pair's_order": {"agree": 0, "disagree": 1}}, "HSE06-D3(BJ) against r²SCAN+rVV10": {"on_each_member's_sign": {"agree": 2, "disagree": 0}, "on_each_pair's_order": {"agree": 1, "disagree": 0}, "mean_difference": -0.105, "mean_absolute_difference_as_percent_of_the_mean_size": 17.5, "mean_absolute_difference_in_changes_between_members_as_percent_of_their_mean_size": 37.5}, "rev-vdW-DF2 against r²SCAN+rVV10": {"on_each_member's_sign": {"agree": 2, "disagree": 0}, "on_each_pair's_order": {"agree": 1, "disagree": 0}, "mean_difference": 0.185, "mean_absolute_difference_as_percent_of_the_mean_size": 30.8, "mean_absolute_difference_in_changes_between_members_as_percent_of_their_mean_size": 32.5}, "ωB97M-V against r²SCAN+rVV10": {"on_each_member's_sign": {"agree": 2, "disagree": 0}, "on_each_pair's_order": {"agree": 1, "disagree": 0}, "mean_difference": 0.045, "mean_absolute_difference_as_percent_of_the_mean_size": 7.5, "mean_absolute_difference_in_changes_between_members_as_percent_of_their_mean_size": 7.5}, "RPBE against r²SCAN+rVV10": {"on_each_member's_sign": {"agree": 0, "disagree": 2}, "on_each_pair's_order": {"agree": 0, "disagree": 1}, "mean_difference": 1.64, "mean_absolute_difference_as_percent_of_the_mean_size": 272.5, "mean_absolute_difference_in_changes_between_members_as_percent_of_their_mean_size": 142.5}}}, {"quantity": "the adsorption energy, in eV", "methods_and_checks": ["Plane-wave PAW DFT on slabs in the DFT code, with no zero-point terms. A learned potential proposed the structures, r²SCAN+rVV10 converged them, and any other method is a single point on those. This sort of step missed our check against measurements. Against 4 measured apparent activation energies, of silanes with silica's OH and of water with Al–CH₃, with zero-point terms added, r²SCAN+rVV10 was off by 0.27 eV on average (31% of their mean size), and too low in 2. On the same structures the error was 0.26 eV (30%) in HSE06-D3(BJ), 0.28 eV (33%) in rev-vdW-DF2, 0.48 eV (56%) in RPBE. Of 5 differences over 0.3 eV between those cases, r²SCAN+rVV10 had the right sign in 3, and was off by 0.45 eV (55%) on average. One reference was measured in supercritical CO₂, and one is our slope through two measured rates. No barrier of a metal precursor, or on a nitride, was checked. As a rough test of energies, one molecule's ligand exchanges in r²SCAN+rVV10 released this share of a whole cycle's measured heat, which includes the film's condensation: 72% for Al₂O₃. RPBE has no dispersion term, so can put a state that dispersion binds, as it does a large adsorbed molecule, far too high. The methods' agreement is therefore also counted without it."], "members": [{"member": "hydroxylated monoclinic HfO₂(-111), with 2.3 terminal OH and 2.3 bridging OH per nm²", "r²SCAN+rVV10": -1.22, "HSE06-D3(BJ)": -1.37, "rev-vdW-DF2": -0.91, "RPBE": 0.52, "ωB97M-V": -1.29}, {"member": "α-cristobalite SiO₂(101) with 4.9 single silanols per nm²", "r²SCAN+rVV10": -0.86, "HSE06-D3(BJ)": -0.94, "rev-vdW-DF2": -0.73, "RPBE": 0.28, "ωB97M-V": -0.92}], "agreement": {"margin": 0.03, "all methods but RPBE": {"on_each_member's_sign": {"agree": 2, "disagree": 0}, "on_each_pair's_order": {"agree": 1, "disagree": 0}}, "all methods": {"on_each_member's_sign": {"agree": 0, "disagree": 2}, "on_each_pair's_order": {"agree": 0, "disagree": 1}}, "HSE06-D3(BJ) against r²SCAN+rVV10": {"on_each_member's_sign": {"agree": 2, "disagree": 0}, "on_each_pair's_order": {"agree": 1, "disagree": 0}, "mean_difference": -0.115, "mean_absolute_difference_as_percent_of_the_mean_size": 11.1, "mean_absolute_difference_in_changes_between_members_as_percent_of_their_mean_size": 19.4}, "rev-vdW-DF2 against r²SCAN+rVV10": {"on_each_member's_sign": {"agree": 2, "disagree": 0}, "on_each_pair's_order": {"agree": 1, "disagree": 0}, "mean_difference": 0.22, "mean_absolute_difference_as_percent_of_the_mean_size": 21.2, "mean_absolute_difference_in_changes_between_members_as_percent_of_their_mean_size": 50.0}, "ωB97M-V against r²SCAN+rVV10": {"on_each_member's_sign": {"agree": 2, "disagree": 0}, "on_each_pair's_order": {"agree": 1, "disagree": 0}, "mean_difference": -0.065, "mean_absolute_difference_as_percent_of_the_mean_size": 6.3, "mean_absolute_difference_in_changes_between_members_as_percent_of_their_mean_size": 2.8}, "RPBE against r²SCAN+rVV10": {"on_each_member's_sign": {"agree": 0, "disagree": 2}, "on_each_pair's_order": {"agree": 0, "disagree": 1}, "mean_difference": 1.44, "mean_absolute_difference_as_percent_of_the_mean_size": 138.5, "mean_absolute_difference_in_changes_between_members_as_percent_of_their_mean_size": 166.7}}}, {"quantity": "the reaction energy, in eV", "methods_and_checks": ["Plane-wave PAW DFT on slabs in the DFT code, with no zero-point terms. A learned potential proposed the structures, r²SCAN+rVV10 converged them, and any other method is a single point on those. This sort of step missed our check against measurements. Against 4 measured apparent activation energies, of silanes with silica's OH and of water with Al–CH₃, with zero-point terms added, r²SCAN+rVV10 was off by 0.27 eV on average (31% of their mean size), and too low in 2. On the same structures the error was 0.26 eV (30%) in HSE06-D3(BJ), 0.28 eV (33%) in rev-vdW-DF2, 0.48 eV (56%) in RPBE. Of 5 differences over 0.3 eV between those cases, r²SCAN+rVV10 had the right sign in 3, and was off by 0.45 eV (55%) on average. One reference was measured in supercritical CO₂, and one is our slope through two measured rates. No barrier of a metal precursor, or on a nitride, was checked. As a rough test of energies, one molecule's ligand exchanges in r²SCAN+rVV10 released this share of a whole cycle's measured heat, which includes the film's condensation: 72% for Al₂O₃. RPBE has no dispersion term, so can put a state that dispersion binds, as it does a large adsorbed molecule, far too high. The methods' agreement is therefore also counted without it."], "members": [{"member": "hydroxylated monoclinic HfO₂(-111), with 2.3 terminal OH and 2.3 bridging OH per nm²", "r²SCAN+rVV10": -2.72, "HSE06-D3(BJ)": -2.9, "rev-vdW-DF2": -2.47, "RPBE": -1.31, "ωB97M-V": -2.74}, {"member": "α-cristobalite SiO₂(101) with 4.9 single silanols per nm²", "r²SCAN+rVV10": -2.56, "HSE06-D3(BJ)": -2.61, "rev-vdW-DF2": -2.42, "RPBE": -1.71, "ωB97M-V": -2.58}], "agreement": {"margin": 0.03, "all methods but RPBE": {"on_each_member's_sign": {"agree": 2, "disagree": 0}, "on_each_pair's_order": {"agree": 1, "disagree": 0}}, "all methods": {"on_each_member's_sign": {"agree": 2, "disagree": 0}, "on_each_pair's_order": {"agree": 0, "disagree": 1}}, "HSE06-D3(BJ) against r²SCAN+rVV10": {"on_each_member's_sign": {"agree": 2, "disagree": 0}, "on_each_pair's_order": {"agree": 1, "disagree": 0}, "mean_difference": -0.115, "mean_absolute_difference_as_percent_of_the_mean_size": 4.4, "mean_absolute_difference_in_changes_between_members_as_percent_of_their_mean_size": 81.2}, "rev-vdW-DF2 against r²SCAN+rVV10": {"on_each_member's_sign": {"agree": 2, "disagree": 0}, "on_each_pair's_order": {"agree": 1, "disagree": 0}, "mean_difference": 0.195, "mean_absolute_difference_as_percent_of_the_mean_size": 7.4, "mean_absolute_difference_in_changes_between_members_as_percent_of_their_mean_size": 68.7}, "ωB97M-V against r²SCAN+rVV10": {"on_each_member's_sign": {"agree": 2, "disagree": 0}, "on_each_pair's_order": {"agree": 1, "disagree": 0}, "mean_difference": -0.02, "mean_absolute_difference_as_percent_of_the_mean_size": 0.8, "mean_absolute_difference_in_changes_between_members_as_percent_of_their_mean_size": 0.0}, "RPBE against r²SCAN+rVV10": {"on_each_member's_sign": {"agree": 2, "disagree": 0}, "on_each_pair's_order": {"agree": 0, "disagree": 1}, "mean_difference": 1.13, "mean_absolute_difference_as_percent_of_the_mean_size": 42.8, "mean_absolute_difference_in_changes_between_members_as_percent_of_their_mean_size": 350.0}}}]}